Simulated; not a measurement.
{"formula": "CaAgRuF6", "space_group": "P4_2nm", "property": "band gap and magnetic moments under pressure", "method": {"name": "r²SCAN, from cells of slightly less and more volume with the shape and atoms relaxed, at 0 K", "program": "dft", "known_error": "In our tests of r²SCAN on nine mostly stiff crystals without moments, the gap's dE/d ln V was on average 1.0 eV from the measured one and its dE/dP 7 meV per GPa, though a soft crystal's error per GPa can be many times that, and those tests say nothing of a magnet's slopes."}, "notes": ["The remaining notes are on the crystal's structure and ground state.", "r²SCAN can choose the wrong magnetic order, or give one to a crystal that really has none."], "caution": "Some of these results are doubtful; see the notes after them.", "structure": {"cell": {"a": 5.111, "c": 10.389}, "sites": [["Ag", "2a", 0, 0, 0], ["Ca", "2a", 0, 0, 0.3299], ["Ru", "2a", 0, 0, 0.6651], ["F", "4c", 0.1764, 0.1764, 0.5142], ["F", "4c", 0.1905, 0.1905, 0.8071], ["F", "4c", 0.2252, 0.2252, 0.1734]], "relaxed_in": "r²SCAN", "starting_structure": "a calculated one from the Alexandria database"}, "values": {"gap_slope_with_pressure_meV_per_GPa": -8.2, "gap_slope_with_log_volume_eV": 0.6, "least_direct_gap_slope_with_log_volume_eV": 0.53, "log_moment_slope_with_log_volume": 0.17, "hydrostatic_bulk_modulus_GPa": 73.7}, "ground_state": {"method": "r²SCAN", "program": "dft", "energy_above_hull_meV_per_atom": 70, "band_gap_eV": 0.83, "magnetic_order": "ferromagnetic", "kind_of_order_is_decided_in_this_method": false}, "notes_on_the_results": {"notes": ["With 2% less and more volume (steps of 0.02 in ln V), and the shape and atoms relaxed, in the same magnetic order, the pressure changes by +1.54 and −1.40 GPa, which is a bulk modulus of 73.7 GPa. Each 1% of volume changes a by 0.45% and c by 0.10%.", "The r²SCAN gap changes by −12 meV when squeezed and by +12 meV when stretched, so dE/d ln V is 0.60 eV and dE/dP is −8.2 meV per GPa.", "The least direct gap changes by −11 meV when squeezed and by +11 meV when stretched, so its dE/d ln V is 0.53 eV and its dE/dP is −7.2 meV per GPa.", "The integral of the spin density's size, which is 0.13 μB per atom, changes by −0.33% when squeezed and by +0.36% when stretched, so d ln m/d ln V is 0.17. The net moment doesn't change.", "Its elastic constants didn't settle whether the structure is mechanically stable, and these results are for it with its symmetry kept.", "A slope of under 1 eV in the volume is within the method's error, so even its sign is unsure.", "The remaining notes are on the crystal's structure and ground state.", "The magnetic order is undecided, since the lowest states are too close to rank with confidence.", "Without a U, the gap in r²SCAN of a compound with moments on an open d shell can be several times too narrow.", "The ground state leaves out spin–orbit coupling, which is strong on Ru, and can change or remove the moments, and with them the order and any gap."]}, "run_times": {"this_property": ["r²SCAN relaxation in a fixed cell, 5 runs (18 atoms, 150 k-points, spin-polarised): from 14 s (1 step) to 37 s (4 steps) on 16 vCPUs, summing to 2.3 min.", "r²SCAN single point with band energies, 3 runs (18 atoms, 150 k-points, spin-polarised): from 15 s (bands at 17 k-points) to 20 s (bands at 16 k-points) on 16 vCPUs (AMD EPYC), summing to 54 s.", "Together these used 51 vCPU-minutes."]}}